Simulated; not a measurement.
{"formula": "Ca3WO6", "space_group": "P2_1/c", "property": "relaxed structure and ground state", "method": {"name": "optB88-vdW", "program": "VASP 6.6.1", "in_general": "The crystal is relaxed with density functional theory in VASP, a plane-wave PAW code, using optB88-vdW, a nonlocal van der Waals functional, with spin. DFT starts from a learned potential's guess (PET-MAD or PET-OMat) where that lies near the starting structure, and from the starting structure too where the guess goes far. A few collinear magnetic orders are tried wherever a moment survives, and the relaxation keeps the starting symmetry unless such an order lowers it. All this is at 0 K, for perfectly ordered crystals, without zero-point energy, spin–orbit coupling or a Hubbard U. VASP gives the energies, forces and stresses, and our own optimiser moves the atoms and the cell, with the stress corrected for the finite cutoff."}, "structure": {"cell": {"a": 5.535, "b": 5.828, "c": 9.709, "beta": 124.42}, "sites": [["Ca", "2a", 0, 0, 0], ["Ca", "4e", 0.2264, 0.0589, 0.7429], ["W", "2d", 0.5, 0, 0.5], ["O", "4e", 0.1633, 0.1757, 0.449], ["O", "4e", 0.2599, 0.7236, 0.4269], ["O", "4e", 0.3921, 0.0556, 0.2744]], "relaxed_in": "optB88-vdW", "starting_structure": "a measured one from the Crystallography Open Database", "before_relaxation": {"space_group": "P2_1/c", "cell": {"a": 5.552, "b": 5.81, "c": 9.728, "beta": 124.61}, "sites": [["Ca", "2a", 0, 0, 0], ["Ca", "4e", 0.2294, 0.0569, 0.7442], ["W", "2d", 0.5, 0, 0.5], ["O", "4e", 0.1676, 0.1755, 0.4505], ["O", "4e", 0.2641, 0.7248, 0.4306], ["O", "4e", 0.387, 0.0526, 0.2746]]}}, "values": {"volume_Å3_per_atom": 12.92, "density_g_per_cm3": 5.14, "formation_energy_eV_per_atom": -3.134, "band_gap_eV": 3.17, "least_direct_gap_eV": 3.37, "magnetic_order": "none"}, "measured": ["Measured at an unlisted temperature: a = 5.552 Å, b = 5.810 Å, c = 9.728 Å and β = 124.61° (Day et al., Journal of Solid State Chemistry, 2011; COD 1563081). The relaxed volume is the same. In the measured cell, the relaxed fractional coordinates put every atom within 0.04 Å of its measured place."], "notes_on_the_results": {"notes": ["Relaxed Ca₃WO₆: space group P2_1/c, 20 atoms in the primitive cell, 12.92 Å³ per atom, 5.14 g/cm³", "Neighbours: Ca1 has 6 O (2 at 2.27, 2 at 2.32 and 2 at 2.33 Å) [CaO₆ octahedron, angles 85 to 95°]. Ca2 has 8 O at 2.31 to 3.00 Å [1 more O at 3.40 Å]. W has 6 O (2 at 1.93, 2 at 1.94 and 2 at 1.95 Å) [WO₆ octahedron]. O1 has 1 W at 1.93 Å and 4 Ca (2 at 2.27 to 2.33 and 2 at 2.70 to 2.76 Å). O2 has 1 W at 1.95 Å and 4 Ca (3 at 2.33 to 2.56 and 1 at 3.00 Å). O3 has 1 W at 1.94 Å and 3 Ca (1 at 2.31, 1 at 2.32 and 1 at 2.38 Å). The shortest Ca–Ca distance is 3.23 Å and Ca–W 3.30 Å.", "Formation energy: −3.134 eV per atom, from fcc Ca (space group Fm-3m), bcc W (space group Im-3m) and O₂ molecules.", "Magnetism: no moments survive from a start with parallel spins.", "Band gap (optB88-vdW): 3.17 eV, indirect, from the zone-boundary point k = (0.5, 0, 0) to Γ. The least direct gap is 3.37 eV, at Γ. Here k is in the reciprocal axes of the conventional cell."]}, "run_times": {"this_calculation": ["VASP, optB88-vdW single point, 2 runs (20 atoms): 3.6 min (72 k-points) and 12 min (24 k-points, spin-polarised, light settings) on 32 vCPUs (AMD EPYC).", "The learned potential PET-OMat, finite-difference Hessian to precondition DFT's relaxation (20 atoms): 8 s on 4 vCPUs (Intel Xeon).", "VASP, optB88-vdW relaxation (20 atoms, 24 k-points, 3 steps): 2.4 min on 32 vCPUs (AMD EPYC).", "VASP, optB88-vdW single point with band energies (20 atoms, 36 k-points, bands at 148 k-points): 9.4 min on 32 vCPUs (AMD EPYC).", "Together these used 15 vCPU-hours."]}}